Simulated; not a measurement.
{"step": "CH3CH2C* → CH3CHC* + H*", "face": "Ir(100)", "about": "Part of a network of reactions for the thermal atomic layer deposition of Ir on itself. The slab was cut from the crystal at rev-vdW-DF2's lattice (a = 3.859 Å), and is 7.7 Å thick, with its lowest 60% of atoms held. In rev-vdW-DF2 its surface energy is 22% above that of the lowest face that was tried, (111). In rev-vdW-DF2's tests of this slab with Cl, CO and an adatom, a finer k-mesh than the energies' moved an energy of adsorption by up to 0.009 eV (0.5%), a wider cell (where the site was the same) by 0.02 eV (0.9%), and more held layers by 0.06 eV (3.3%), where the percentages are of those energies' mean size. This face is as it was cut. A real clean Ir(100) takes on a denser, nearly hexagonal top layer, which many adsorbates undo, and which wasn't calculated.", "method": "Plane-wave PAW DFT in our DFT code. rev-vdW-DF2 made the structures and vibrations, from starts that learned potentials proposed, and r²SCAN+rVV10, optB88-vdW and RPBE are single points on those structures. optB88-vdW is close kin to rev-vdW-DF2, so their agreement shows little, and RPBE has no dispersion, so it binds large fragments too weakly. A star marks what is adsorbed. Each fragment is alone in its cell on a clean face, where a film that grows is crowded and rough. Energies are electronic, with no zero-point energy unless they say so. The slab is Ir80, with its lowest 48 atoms held, in a cell of 1.19 nm² by 25 Å, with a dipole correction. Its k-mesh is 2×2 shifted for structures and 3×3 shifted for energies, which are extrapolated from a Gaussian smearing of 0.2 eV. Each energy had a search for lower electronic states. rev-vdW-DF2's also tested for a magnet, and the other methods have spin only where it found one. Wavenumbers are with the slab held still, so by the reduced mass the stretch of a bond to one of its atoms is too low, by up to about half where that atom is much the lighter. Reactants and products are each at their lowest found, and apart, from runs that aren't among those timed here. Atoms count as bonded within 1.22 times the sum of their covalent radii plus 0.1 Å, and hollows of different stacking aren't told apart.", "search": "The learned potential PET-MAD began 18 scans and 40 guesses with the bonds half made, and refined the lowest, which it also tried at 24 other places. Another learned potential climbed from 32 copies of the lowest tops. DFT tried 2 of the lowest paths, and a lower one may exist. Moves between sites and conformers are taken to be faster than the step. One calculator jumped between all these structures, which is the likely cause of any warning on its trajectory's energy.", "known_errors": ["Against 15 barriers of small molecules on Ru, Rh, Ir and NiAl, derived from measurements (three are those of functionals that match molecular beams, one of them RPBE), the mean absolute error was 0.41 eV (46% of the mean size) in rev-vdW-DF2, 0.50 (55%) in r²SCAN+rVV10, 0.35 (39%) in optB88-vdW and 0.16 (18%) in RPBE. On average rev-vdW-DF2 put the 7 from the gas 0.56 eV (77%) too low, the 5 splittings on the surface 0.29 eV (31%) too low and the 3 recombinations 0.28 eV (22%) too high. In rev-vdW-DF2, 29 differences between them of over 0.2 eV (0.87 on average) were 58% off, and 86% had the right sign. So rev-vdW-DF2 missed our pass mark (0.2 eV and 25%, with differences under 50% off and 85% right in sign). RPBE met it. Trends between faces are barely tested. No measured case had a halogen, a precursor or a large ligand, or was on Mo or a silicide.", "A random 162 steps were searched again on PET-MAD alone, about three times as hard and from another seed. In rev-vdW-DF2 its top was over 0.1 eV lower (about 14% of a typical barrier) in 24, and that much higher in 11. Only 10 of the lower ones were converged saddles that lead to the products, and those were at most 0.5 eV lower.", "As a test of the program alone, VASP made r²SCAN+rVV10 single points on the same structures for 1099 steps of smaller fragments without spin. Its barriers differed from our DFT code's by a mean 0.004 eV (0.6% of their mean size), and by at most 0.03."], "outcome": "The top is a saddle that was converged on DFT's forces, with a negative curvature along its mode. DFT relaxations from its two sides gave the structures before and after it. Those could stop at 0.05 eV/Å, so either may be a shelf and no true minimum.", "top_above_the_reactants_eV": {"rev-vdW-DF2": 0.68, "r²SCAN+rVV10": 0.66, "optB88-vdW": 0.75, "RPBE": 0.8, "range": "0.14 eV, 19% of their mean size (0.09 eV without RPBE)"}, "reaction_energy_eV": {"rev-vdW-DF2": -0.03, "r²SCAN+rVV10": -0.12, "optB88-vdW": 0.04, "RPBE": 0.12, "range": "0.24 eV, of values near zero (0.16 eV without RPBE)", "signs": "differ"}, "rates": {"about": "By transition-state theory, at kT/h over the highest in free energy of the top and the two sides, with no tunnelling, diffusion or count of equivalent paths. Where two fragments meet, a constant is per site, and is to be multiplied by both coverages. The adsorbate's atoms vibrate harmonically on a rigid slab, with imaginary modes and those under 50 cm⁻¹ raised to that, which understates the entropy of what is loosely bound.", "°C": [200, 300, 400], "forward": {"rev-vdW-DF2_zero_point_change_to_the_top_eV": -0.15, "rev-vdW-DF2_prefactor_over_the_top_at_300_°C_per_s": "3.8e+12", "log10_rate_constant_per_s": {"rev-vdW-DF2": [6.8, 7.9, 8.6], "r²SCAN+rVV10": [7.0, 8.1, 8.8], "optB88-vdW": [6.1, 7.3, 8.1], "RPBE": [5.5, 6.8, 7.7], "range": [1.5, 1.3, 1.1], "range_without_RPBE": [0.9, 0.8, 0.7]}}, "backward": {"rev-vdW-DF2_zero_point_change_to_the_top_eV": 0.0, "rev-vdW-DF2_prefactor_over_the_top_at_300_°C_per_s": "8.9e+12", "log10_rate_constant_per_s": {"rev-vdW-DF2": [5.3, 6.6, 7.6], "r²SCAN+rVV10": [4.6, 6.1, 7.1], "optB88-vdW": [5.3, 6.7, 7.7], "RPBE": [5.7, 7.0, 7.9], "range": [1.1, 0.9, 0.8], "range_without_RPBE": [0.7, 0.6, 0.6]}}}, "in_rev-vdW-DF2": {"apart": {"CH3CH2C*": "C to 4 Ir", "CH3CHC*": "C to 4 Ir; C to 1 Ir", "H*": "H to 2 Ir"}, "along_the_path": {"before": {"eV_against_the_top_on_the_structures_mesh": -0.66, "parting_C2–H3_Å": 1.1, "bonded": "C to 4 Ir"}, "top": {"eV_against_the_top_on_the_structures_mesh": 0.0, "parting_C2–H3_Å": 1.53, "bonded": "C to 4 Ir; C to 1 Ir; H to 1 Ir"}, "after": {"eV_against_the_top_on_the_structures_mesh": -0.63, "parting_C2–H3_Å": 2.6, "bonded": "C to 4 Ir; C to 1 Ir; H to 2 Ir"}}, "at_the_top": {"bonds_to_the_slab_Å": {"C1–Ir(s)": [2.14, 2.17, 2.17, 2.17], "C2–Ir(s)": [2.36], "H3–Ir(s)": [1.68]}, "own_bonds_Å": {"C1–C2": 1.46, "C2–H4": 1.1, "C2–C5": 1.51, "C5–H6": 1.1, "C5–H7": 1.1, "C5–H8": 1.1}, "bader_charge_e": -0.27, "bader_charges_e": {"C1": -0.45, "C2": -0.01, "H3": -0.01, "H4": 0.07, "C5": 0.03, "H6": 0.02, "H7": 0.03, "H8": 0.03}, "work_function_eV": {"clean": 5.81, "with_it": 5.08}, "d_band_centre_of_the_bonded_atoms_when_clean_eV": -2.02, "largest_move_of_a_slab_atom_Å": 0.22, "wavenumbers_cm-1": "727i 108 119 172 245 257 345 433 511 527 893 974 1046 1074 1165 1298 1349 1414 1424 1889 2928 2988 3000 3025", "structure_Å": "C1 0.00 0.00 1.04; C2 -0.59 -0.55 2.26; H3 -1.70 -1.52 1.85; H4 -1.32 0.11 2.75; C5 0.20 -1.42 3.21; H6 -0.45 -1.97 3.89; H7 0.84 -2.12 2.66; H8 0.85 -0.75 3.80; Ir(s) 1.38 -1.33 0.02; Ir(s) 1.36 1.36 0.06; Ir(s) -1.39 -1.40 0.21; Ir(s) -1.33 1.38 0.02"}}, "run_times": ["a search for a fragment's poses with the learned potential PET-MAD (88 atoms): 746 s on 16 vCPUs (Intel Xeon).", "a search for a step's saddles with the learned potential PET-MAD (88 atoms): 462 s on 16 vCPUs (AMD EPYC).", "rev-vdW-DF2 search for a saddle and its ends in our DFT code, with the learned potential PET-MAD choosing the steps (88 atoms): 1,306 s on 16 vCPUs (Intel Xeon).", "rev-vdW-DF2 relaxation of a slab in our DFT code (80 atoms): 58 s on 16 vCPUs (Intel Xeon).", "rev-vdW-DF2 single point on a slab in our DFT code, with a search for lower electronic states, 3 runs (80 to 88 atoms): 29 to 641 s each on 16 vCPUs (AMD EPYC).", "r²SCAN+rVV10 single point on a slab in our DFT code, with a search for lower electronic states, 2 runs (80 to 88 atoms): 193 to 227 s each on 16 vCPUs (AMD EPYC).", "optB88-vdW single point on a slab in our DFT code, with a search for lower electronic states, 2 runs (80 to 88 atoms): 49 to 254 s each on 16 vCPUs (AMD EPYC, Intel Xeon).", "RPBE single point on a slab in our DFT code, with a search for lower electronic states, 2 runs (80 to 88 atoms): 56 to 124 s each on 16 vCPUs (AMD EPYC, Intel Xeon).", "searches for saddles and their ends with a learned potential, and not DFT (88 atoms): 20 s on one shared H100.", "rev-vdW-DF2 force constants of an adsorbate by finite differences in our DFT code, 2 runs (88 atoms): 603 to 1,732 s each on 16 vCPUs (Intel Xeon)."]}